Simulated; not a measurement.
{"formula": "SrLa2Te3", "space_group": "Immm", "property": "band gap", "method": {"name": "HSE06, without phonons or spin–orbit coupling", "program": "dft", "known_error": "In our tests HSE06 closed several narrow gaps, of up to 0.3 eV, and an optical one of 0.75 eV. A zero can also be false where the real crystal has a lower symmetry."}, "notes": ["The calculation keeps the crystal's symmetry, so it could miss a gap that needs orbitals or charges to order, or atoms to pair."], "caution": "The crystal's structure or ground state is in some doubt; see the notes after the results.", "values": {"band_gap_eV": 0.0, "band_gap_with_spin_orbit_eV": null}, "structure": {"cell": {"a": 4.582, "b": 6.514, "c": 13.874}, "sites": [["Sr", "2a", 0, 0, 0], ["La", "4i", 0, 0, 0.3348], ["Te", "2d", 0.5, 0, 0.5], ["Te", "4j", 0.5, 0, 0.1676]], "relaxed_in": "r²SCAN+rVV10", "starting_structure": "a calculated one from the Alexandria database"}, "ground_state": {"method": "r²SCAN+rVV10", "program": "dft", "energy_above_hull_meV_per_atom": 33, "band_gap_eV": 0.0, "band_gap_with_spin_orbit_eV": 0.0, "magnetic_order": "none"}, "notes_on_the_results": {"notes": ["HSE06 with spin–orbit coupling wasn't run, since so plain a metal would have no gap with it either.", "The remaining notes are on the crystal's structure and ground state.", "Another structure of this formula, one from OQMD in space group P-3m1, lies 18 meV per atom below the crystal."]}, "run_times": {"this_property": ["HSE06 single point with band energies (6 atoms, 72 k-points, bands at 7 k-points): 13 s on 16 vCPUs (AMD EPYC)."]}}